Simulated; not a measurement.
{"formula": "ZrPd2Ag", "space_group": "Pmmn", "property": "Bader charges", "method": {"name": "r²SCAN, with Bader's analysis of the density", "program": "our DFT code", "known_error": "In our tests on over 100 crystals, our DFT code's and VASP's mean charges of an element differed by 0.01 e in the median, and by about 0.3 e at most, in perchlorates, where our DFT code's match a calculation with all the electrons."}, "notes": ["A Bader charge is not an oxidation state: in a salt it's usually smaller, and in an alloy it also counts how the atoms share the space.", "Our own script averages the atoms' charges, and gives any maximum of the density on a bond between two like atoms of a non-metal or metalloid to those atoms.", "Electrons between the atoms, as in an electride, count as an atom's unless the density has a maximum there."], "structure": {"origin_choice": 2, "cell": {"a": 4.732, "b": 5.759, "c": 4.92}, "sites": [["Zr", "2a", 0.25, 0.25, 0.1729], ["Pd", "4e", 0.25, 0.5002, 0.6783], ["Ag", "2b", 0.25, 0.75, 0.1878]], "relaxed_in": "r²SCAN", "starting_structure": "a calculated one from the Alexandria database"}, "values": {"mean_charges_e": {"Zr": 1.76, "Pd": -0.72, "Ag": -0.32}, "mean_basin_volumes_Å3": {"Zr": 13.2, "Pd": 18.4, "Ag": 17.0}}, "ground_state": {"method": "r²SCAN", "program": "our DFT code", "energy_above_hull_meV_per_atom": 42, "magnetic_order": "none"}, "run_times": {"this_property": ["Our DFT code, r²SCAN single point with Bader charges (8 atoms, 672 k-points): 35 s on 4 vCPUs (AMD EPYC)."]}}